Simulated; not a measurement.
{"formula": "Mg16Al13", "space_group": "Cm", "property": "relaxed structure and formation energy", "method": {"name": "r²SCAN", "program": "dft", "known_error": "On alloys and other crystals with few anions or none in our tests, it missed measured formation enthalpies by 0.05 eV per atom and volumes by 1.5% on average. Its competing phases and elements may have used any of our builds. Put on one zero, their energies agreed within 0.13 meV per atom in nine of ten, but about one magnetic run in fifty ended in another state."}, "notes": ["A learned potential took the relaxation's first steps, and DFT finished it. No distortion of lower symmetry was looked for, except any that an order of spins or orbitals brings, so the crystal may be unstable against one.", "The hull is built from a list of measured and predicted phases of these elements, in the same method. Most of those were relaxed by a learned potential and then loosely by DFT, which in a few left the potential's cell as it was.", "The states at the Fermi level are averaged over about 0.1 eV.", "A label such as Mg1 counts that element's sites, in the structure's order.", "The formation energy is relative to hcp Mg and fcc Al.", "The relaxed crystal is itself among the listed phases, one from the Materials Project."], "values": {"formation_energy_eV_per_atom": -0.012, "energy_above_hull_meV_per_atom": 5, "cohesive_energy_eV_per_atom": 2.57, "band_gap_eV": 0.0, "states_at_fermi_level_per_eV_per_atom": 0.34, "unenhanced_sommerfeld_coefficient_mJ_per_K2_per_mol_of_atoms": 0.79, "density_g_per_cm3": 2.17, "volume_Å3_per_atom": 19.52, "magnetic_order": "none", "dimensions_of_bonding": 3, "is_polar": true, "nearest_neighbours_Å": {"Al–Al": 2.67, "Mg–Al": 2.84, "Mg–Mg": 3.01}, "neighbours": {"Mg1": "6 Mg (4 at 3.01 to 3.12 and 2 at 3.54 Å) and 10 Al at 3.05 to 3.53 Å", "Mg2": "4 Mg (1 at 3.12, 2 at 3.15 and 1 at 3.16 Å) and 12 Al at 3.15 to 3.23 Å", "Mg3 and Mg10": "5 Al at 2.86 to 3.17 Å and 8 Mg (7 at 3.03 to 3.17 and 1 at 3.55 to 3.60 Å)", "Mg4": "10 Al at 2.99 to 3.60 Å and 6 Mg at 3.03 to 3.60 Å", "Mg5 and Mg6": "6 Al at 2.84 to 3.20 Å and 7 Mg at 3.02 to 3.54 Å", "Mg7": "5 Al at 2.87 to 3.10 Å and 8 Mg at 3.02 to 3.54 Å", "Mg8": "7 Mg at 3.02 to 3.55 Å and 9 Al at 3.06 to 3.52 Å", "Mg9": "6 Al at 2.85 to 3.13 Å and 7 Mg at 3.01 to 3.47 Å", "Al1": "3 Al (1 at 2.76 and 2 at 2.83 Å) and 8 Mg at 2.99 to 3.31 Å", "Al2, Al4, Al7 and Al8": "3 Al at 2.67 to 2.75 Å and 8 Mg at 2.85 to 3.49 Å [more Al from 3.37 Å]", "Al3 and Al6": "4 Al at 2.67 to 2.83 Å and 8 Mg at 2.84 to 3.49 Å [distorted icosahedron]", "Al5": "3 Al (1 at 2.67, 1 at 2.73 and 1 at 2.74 Å) and 9 Mg at 2.85 to 3.47 Å [distorted icosahedron]"}, "lowest_mixture_of_other_formulas": [{"formula": "Mg3Al2", "space_group": "P4_132", "share_of_atoms": 0.819, "formation_energy_eV_per_atom": -0.018, "structure_is_from": "OQMD"}, {"formula": "MgAl2", "space_group": "P6_3/mmc", "share_of_atoms": 0.181, "formation_energy_eV_per_atom": -0.012, "structure_is_from": "the Materials Project"}], "energy_above_that_mixture_meV_per_atom": 5}, "structure": {"cell": {"a": 10.427, "b": 14.685, "c": 9.012, "beta": 124.89}, "sites": [["Mg", "2a", 0, 0, 0], ["Mg", "2a", 0.0047, 0, 0.3489], ["Mg", "2a", 0.3166, 0, 0.0594], ["Mg", "2a", 0.3567, 0, 0.6878], ["Mg", "4b", 0.0175, 0.306, 0.6629], ["Mg", "4b", 0.0445, 0.3615, 0.3525], ["Mg", "4b", 0.2028, 0.2007, 0.0311], ["Mg", "4b", 0.3306, 0.326, 0.3527], ["Mg", "4b", 0.3456, 0.3411, 0.7471], ["Mg", "4b", 0.447, 0.1564, 0.9497], ["Al", "2a", 0.6271, 0, 0.6566], ["Al", "2a", 0.6385, 0, 0.1714], ["Al", "2a", 0.8171, 0, 0.5354], ["Al", "4b", 0.0957, 0.093, 0.7143], ["Al", "4b", 0.1857, 0.1842, 0.5318], ["Al", "4b", 0.2294, 0.4074, 0.9818], ["Al", "4b", 0.2754, 0.0908, 0.3432], ["Al", "4b", 0.4989, 0.3153, 0.1612]], "relaxed_in": "r²SCAN", "before_relaxation": {"source": "a calculated one from the Alexandria database", "space_group": "Cm", "cell": {"a": 10.494, "b": 14.88, "c": 9.041, "beta": 124.99}, "sites": [["Mg", "2a", 0, 0, 0], ["Mg", "2a", 0.0041, 0, 0.3492], ["Mg", "2a", 0.3168, 0, 0.0608], ["Mg", "2a", 0.3576, 0, 0.6908], ["Mg", "4b", 0.0173, 0.3047, 0.6618], ["Mg", "4b", 0.0444, 0.3613, 0.3514], ["Mg", "4b", 0.2031, 0.2008, 0.0314], ["Mg", "4b", 0.3305, 0.3275, 0.3503], ["Mg", "4b", 0.3448, 0.3415, 0.7477], ["Mg", "4b", 0.4463, 0.1567, 0.9491], ["Al", "2a", 0.6217, 0, 0.651], ["Al", "2a", 0.6374, 0, 0.1694], ["Al", "2a", 0.8174, 0, 0.5357], ["Al", "4b", 0.0954, 0.0923, 0.7141], ["Al", "4b", 0.1849, 0.1843, 0.5316], ["Al", "4b", 0.2284, 0.4077, 0.9798], ["Al", "4b", 0.2758, 0.0903, 0.3444], ["Al", "4b", 0.4982, 0.3156, 0.1603]]}}, "notes_on_the_results": {"notes": ["Another structure of this formula, one from the Materials Project in space group R3m, lies 7 meV per atom above the crystal.", "No moments survive from a start with parallel spins."]}, "run_times": {"relaxation_and_ground_state": ["The learned potential PET-MAD, first guess at the structure, which DFT may not use (29 atoms): 16 s on 4 vCPUs (AMD EPYC).", "r²SCAN single point, 4 runs (29 atoms): from 11 s (60 k-points, light settings) to 26 s (180 k-points) on 16 vCPUs (AMD EPYC), summing to 81 s.", "r²SCAN relaxation, 2 runs (29 atoms, 5 steps): 37 s (72 k-points) and 57 s (180 k-points) on 16 vCPUs (AMD EPYC).", "r²SCAN single point with band energies (29 atoms, 90 k-points, bands at 156 k-points): 66 s on 16 vCPUs (AMD EPYC).", "Together these used 65 vCPU-minutes."]}}